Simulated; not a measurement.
{"material": "amorphous Ga₀.₅Ta₀.₅O₁.₄₅N₀.₃₆ on GaN", "family": "amorphous insulators on GaN and silicon carbide", "design": {"channel": "GaN", "host": "Ga", "guest": "Ta", "share": 0.5, "nitrogen": 0.2}, "what": "one cell of amorphous Ga₀.₅Ta₀.₅O₁.₄₅N₀.₃₆", "formula": "Ga19Ta19N14O55", "method": "Quenched from the melt with the learned potential PET-MAD, which also gave the vibrations, and relaxed with its cell in r²SCAN (our DFT code). The gap with vibrations is from one snapshot, so its difference from the gap at rest is noisy. A gap is at Γ. It passes over one filled level for every 20 anions, and up to as many empty ones that are spread over fewer than ten atoms. The optical permittivity is from r²SCAN in VASP.", "check_against_measurements": {"summary": "Barriers for holes were compared with 18 photoemission values from three groups, mostly of simple oxides on GaN. A change of insulator within one group's values was 0.63 eV off, against 1.03 eV for predicting no change, but among the metal oxides alone it was hardly better than predicting no change. Barriers for electrons failed the same check (1.6 eV off, no better than no change), and oxynitrides, the interface's own dipole and the other properties are unchecked.", "properties": {"barrier for holes": {"bar": "missed, with an error in a change of 0.63 eV, where 0.5 was allowed and predicting no change gives 1.03", "least_change_taken_as_resolved": "0.65 eV"}}, "failed": {"barrier for electrons": "an error in a change of 1.63 eV, against a bar of 0.50 and 1.60 for predicting no change"}}, "known_limit": "Against 12 measured cases on GaN and SiC, ten of this method's conduction edges were within about 0.8 eV, as often high as low. MgO's was about 3 eV too low, and that of an oxide of Al and Ti 1.5 eV too high. So a change in the barrier for electrons between insulators was no better than predicting none.", "caveats": ["By our own rule, a cell is partly crystallised if its cations' strongest Bragg peak is over half a perfect crystal's. Glassy ones have 0.15 to 0.4 of it, and some lie between.", "The hybrid's gaps of these glasses can miss those of real films by about 2 eV either way. Silica's is 9.9 eV against a measured 8.9 (Afanas'ev and Stesmans, 2000), and MgO's barriers on GaN are 2.3 eV for holes and 0.1 for electrons, against a measured 1.2 and 2.8 (Supardan and colleagues, 2019)."], "quench_ps": 14.1, "partly_crystallised": false, "density_g_cm3": 6.358, "optical_permittivity_zz": 4.038, "gap_ev": {"r2scan": 3.408, "hse06": 4.275, "dielectric_dependent_pbe0": 5.011, "dielectric_dependent_pbe0_with_vibrations": 4.742}, "cations": {"Ga": {"anions_around": 4.474, "median_bond_angstrom": 1.903}, "Ta": {"anions_around": 5.368, "median_bond_angstrom": 1.982}}, "largest_force_left_ev_angstrom": 0.033, "structure_from_learned_potential": {"lattice_angstrom": [[11.517, 0.0, 0.0], [0.0, 11.517, 0.0], [0.0, 0.0, 11.517]], "sites_fractional": [["O", 0.3135, 0.0965, 0.5622], ["O", 0.4836, 0.7712, 0.0259], ["O", 0.5824, 0.3934, 0.2749], ["O", 0.784, 0.4116, 0.033], ["N", 0.1813, 0.491, 0.9784], ["O", 0.8898, 0.1424, 0.5108], ["Ga", 0.7136, 0.8724, 0.0127], ["Ga", 0.1689, 0.8073, 0.7449], ["Ta", 0.3748, 0.9379, 0.6065], ["Ga", 0.1417, 0.7656, 0.2876], ["Ga", 0.9882, 0.5494, 0.416], ["Ga", 0.6633, 0.8873, 0.6274], ["Ta", 0.4989, 0.3552, 0.8654], ["N", 0.9435, 0.3693, 0.5622], ["O", 0.1111, 0.1995, 0.6504], ["O", 0.8386, 0.372, 0.7874], ["Ga", 0.8971, 0.7345, 0.9101], ["O", 0.4314, 0.1927, 0.2475], ["O", 0.3077, 0.78, 0.6336], ["Ta", 0.6735, 0.6793, 0.3317], ["O", 0.7284, 0.9643, 0.5027], ["O", 0.2302, 0.2526, 0.1014], ["Ta", 0.2198, 0.5258, 0.8136], ["Ga", 0.2194, 0.6573, 0.5281], ["O", 0.856, 0.8945, 0.9417], ["O", 0.0888, 0.2777, 0.4214], ["N", 0.0944, 0.4536, 0.7202], ["O", 0.405, 0.9172, 0.2], ["N", 0.5148, 0.8357, 0.633], ["Ta", 0.099, 0.5954, 0.0865], ["Ta", 0.9286, 0.7433, 0.6546], ["Ga", 0.6095, 0.0711, 0.8197], ["O", 0.7179, 0.0095, 0.7213], ["Ta", 0.4262, 0.4485, 0.5558], ["O", 0.9179, 0.5967, 0.5634], ["N", 0.7919, 0.7861, 0.3549], ["N", 0.3192, 0.5645, 0.6277], ["O", 0.8694, 0.9971, 0.3093], ["Ga", 0.9365, 0.8398, 0.3978], ["O", 0.3235, 0.4766, 0.193], ["O", 0.2149, 0.6856, 0.8368], ["N", 0.2699, 0.6977, 0.3662], ["Ta", 0.4142, 0.8141, 0.3255], ["Ta", 0.9134, 0.2683, 0.4161], ["O", 0.5925, 0.9635, 0.9444], ["O", 0.5794, 0.832, 0.366], ["O", 0.292, 0.3369, 0.5893], ["O", 0.5408, 0.5675, 0.5924], ["Ga", 0.4754, 0.5056, 0.2319], ["O", 0.1425, 0.5091, 0.4625], ["O", 0.9438, 0.0362, 0.7418], ["Ga", 0.0983, 0.0627, 0.7249], ["O", 0.8578, 0.1705, 0.9435], ["O", 0.387, 0.4786, 0.4014], ["Ta", 0.1203, 0.3343, 0.5706], ["N", 0.7214, 0.7002, 0.9769], ["O", 0.687, 0.9122, 0.1644], ["O", 0.1837, 0.0683, 0.2365], ["O", 0.7718, 0.7779, 0.6678], ["N", 0.6213, 0.2277, 0.873], ["O", 0.9576, 0.1991, 0.2656], ["Ga", 0.9486, 0.0361, 0.918], ["N", 0.2333, 0.9618, 0.7374], ["O", 0.4768, 0.6656, 0.8231], ["O", 0.3595, 0.4526, 0.8301], ["O", 0.1063, 0.0889, 0.8877], ["O", 0.3428, 0.2026, 0.7988], ["Ga", 0.8006, 0.5703, 0.0644], ["Ta", 0.0159, 0.0507, 0.2311], ["Ta", 0.3105, 0.1281, 0.1554], ["Ta", 0.56, 0.2382, 0.351], ["N", 0.3485, 0.0434, 0.0121], ["O", 0.6953, 0.5602, 0.4339], ["Ga", 0.2421, 0.5296, 0.3243], ["Ta", 0.7124, 0.9472, 0.3253], ["O", 0.5993, 0.4781, 0.8823], ["Ga", 0.4549, 0.9248, 0.0384], ["O", 0.8953, 0.6192, 0.7805], ["Ga", 0.7364, 0.4428, 0.3251], ["O", 0.62, 0.0856, 0.3351], ["O", 0.101, 0.7263, 0.6118], ["O", 0.8989, 0.439, 0.345], ["Ga", 0.8485, 0.0246, 0.6103], ["O", 0.0047, 0.8056, 0.7941], ["O", 0.5321, 0.5449, 0.087], ["Ga", 0.2693, 0.0724, 0.8743], ["O", 0.429, 0.3379, 0.0107], ["N", 0.4907, 0.267, 0.4908], ["O", 0.9421, 0.8853, 0.5539], ["O", 0.491, 0.0624, 0.6939], ["O", 0.7399, 0.2868, 0.378], ["O", 0.5025, 0.6558, 0.2896], ["O", 0.0627, 0.9029, 0.3153], ["Ta", 0.4511, 0.6821, 0.6685], ["O", 0.4951, 0.3486, 0.691], ["O", 0.0152, 0.6975, 0.3666], ["O", 0.7389, 0.5757, 0.2134], ["Ta", 0.4054, 0.2005, 0.6413], ["Ta", 0.9328, 0.4719, 0.6914], ["Ga", 0.2882, 0.3947, 0.0576], ["N", 0.3667, 0.9081, 0.4461], ["N", 0.948, 0.6321, 0.0306], ["O", 0.1642, 0.7379, 0.1309], ["Ta", 0.5625, 0.6415, 0.9667], ["O", 0.9881, 0.0224, 0.0819], ["O", 0.1002, 0.5238, 0.2309], ["Ta", 0.7707, 0.2994, 0.915]]}, "structure_after_r2scan": {"lattice_angstrom": [[11.608, -0.061, 0.085], [-0.061, 11.48, -0.069], [0.085, -0.069, 11.444]], "sites_fractional": [["O", 0.3136, 0.0953, 0.5629], ["O", 0.483, 0.7686, 0.0233], ["O", 0.584, 0.392, 0.2747], ["O", 0.7806, 0.4118, 0.0344], ["N", 0.1766, 0.4926, 0.9802], ["O", 0.8905, 0.1421, 0.5085], ["Ga", 0.7099, 0.8703, 0.0098], ["Ga", 0.1682, 0.8096, 0.7466], ["Ta", 0.3759, 0.9385, 0.6075], ["Ga", 0.1466, 0.77, 0.2925], ["Ga", 0.9914, 0.5494, 0.4133], ["Ga", 0.665, 0.8866, 0.6262], ["Ta", 0.4913, 0.3503, 0.8658], ["N", 0.9439, 0.3686, 0.5627], ["O", 0.1109, 0.1981, 0.6463], ["O", 0.8374, 0.3732, 0.7884], ["Ga", 0.8987, 0.7373, 0.912], ["O", 0.4327, 0.1943, 0.2458], ["O", 0.3101, 0.7813, 0.6365], ["Ta", 0.674, 0.6755, 0.3362], ["O", 0.7309, 0.9652, 0.5019], ["O", 0.226, 0.2525, 0.1009], ["Ta", 0.218, 0.527, 0.815], ["Ga", 0.2196, 0.6569, 0.5306], ["O", 0.853, 0.8963, 0.9416], ["O", 0.0874, 0.2796, 0.4201], ["N", 0.0944, 0.454, 0.72], ["O", 0.4074, 0.9127, 0.1998], ["N", 0.5157, 0.8383, 0.6333], ["Ta", 0.0956, 0.5973, 0.0907], ["Ta", 0.9293, 0.7453, 0.6539], ["Ga", 0.6089, 0.071, 0.8197], ["O", 0.7189, 0.0105, 0.7216], ["Ta", 0.4229, 0.4473, 0.5552], ["O", 0.9233, 0.5973, 0.5641], ["N", 0.7923, 0.7845, 0.3552], ["N", 0.3177, 0.5651, 0.6298], ["O", 0.8704, 0.9947, 0.3032], ["Ga", 0.9359, 0.8394, 0.3957], ["O", 0.3224, 0.4804, 0.1906], ["O", 0.2119, 0.6873, 0.8376], ["N", 0.2715, 0.6964, 0.3676], ["Ta", 0.4181, 0.8111, 0.3253], ["Ta", 0.914, 0.2692, 0.4152], ["O", 0.5905, 0.9624, 0.9436], ["O", 0.5819, 0.8304, 0.3677], ["O", 0.2907, 0.3349, 0.5896], ["O", 0.5355, 0.5702, 0.5855], ["Ga", 0.4739, 0.5012, 0.235], ["O", 0.1428, 0.5095, 0.4633], ["O", 0.945, 0.0373, 0.7424], ["Ga", 0.0995, 0.0639, 0.7246], ["O", 0.8524, 0.1705, 0.9432], ["O", 0.3847, 0.471, 0.3987], ["Ta", 0.1208, 0.3348, 0.5707], ["N", 0.7204, 0.6976, 0.9769], ["O", 0.6864, 0.9086, 0.1636], ["O", 0.1865, 0.0674, 0.236], ["O", 0.7728, 0.778, 0.6668], ["N", 0.6174, 0.2281, 0.8718], ["O", 0.9615, 0.1981, 0.2633], ["Ga", 0.9472, 0.0392, 0.9174], ["N", 0.2336, 0.9642, 0.7381], ["O", 0.4785, 0.663, 0.8218], ["O", 0.354, 0.4516, 0.8352], ["O", 0.1069, 0.0968, 0.8864], ["O", 0.3514, 0.2066, 0.8025], ["Ga", 0.7992, 0.5714, 0.0636], ["Ta", 0.0186, 0.0504, 0.2284], ["Ta", 0.3103, 0.1321, 0.154], ["Ta", 0.5619, 0.2358, 0.3474], ["N", 0.3473, 0.0418, 0.0117], ["O", 0.7002, 0.5574, 0.4376], ["Ga", 0.2419, 0.5293, 0.3242], ["Ta", 0.7143, 0.9458, 0.3238], ["O", 0.5926, 0.4746, 0.8827], ["Ga", 0.4527, 0.9227, 0.0376], ["O", 0.8952, 0.6213, 0.7808], ["Ga", 0.7388, 0.4412, 0.3242], ["O", 0.6218, 0.0846, 0.3335], ["O", 0.1026, 0.7315, 0.6115], ["O", 0.8997, 0.4386, 0.3451], ["Ga", 0.8498, 0.0256, 0.6105], ["O", 0.0049, 0.8082, 0.7957], ["O", 0.5336, 0.5458, 0.0915], ["Ga", 0.269, 0.0759, 0.8746], ["O", 0.4232, 0.3373, 0.0141], ["N", 0.4926, 0.2646, 0.4915], ["O", 0.9431, 0.8866, 0.5535], ["O", 0.4919, 0.064, 0.6907], ["O", 0.7415, 0.2854, 0.375], ["O", 0.5034, 0.651, 0.2973], ["O", 0.0637, 0.9051, 0.3167], ["Ta", 0.451, 0.6842, 0.6685], ["O", 0.4903, 0.3542, 0.6893], ["O", 0.0175, 0.6987, 0.3657], ["O", 0.7401, 0.5742, 0.2151], ["Ta", 0.4077, 0.2004, 0.6373], ["Ta", 0.9339, 0.4728, 0.6927], ["Ga", 0.282, 0.3964, 0.0567], ["N", 0.3704, 0.9072, 0.4459], ["N", 0.9471, 0.6347, 0.0327], ["O", 0.1665, 0.7376, 0.1337], ["Ta", 0.5626, 0.6372, 0.9665], ["O", 0.9935, 0.0211, 0.0775], ["O", 0.098, 0.5212, 0.2322], ["Ta", 0.7674, 0.2995, 0.9152]]}, "run_times": ["r²SCAN and HSE06 on the channel's crystal in our DFT code (4 atoms): 11 s on 16 vCPUs (Intel Xeon).", "melt, quench and vibrations of the glass with PET-MAD, 6 runs (107 atoms): 861 to 2,246 s each on 4 vCPUs (AMD EPYC, Intel Xeon).", "r²SCAN relaxation of the glass in our DFT code, 6 runs (107 atoms): 145 to 1,886 s each on 16 vCPUs (AMD EPYC).", "levels of the glass in our DFT code, once with HSE06 and twice with dielectric-dependent PBE0, 6 runs (107 atoms): 310 to 446 s each on 16 vCPUs (AMD EPYC, Intel Xeon).", "melt and quench of the insulator on the channel with PET-MAD, 10 runs (289 atoms): 1,033 to 3,364 s each on 16 vCPUs (AMD EPYC).", "r²SCAN relaxation of the stack in our DFT code, 10 runs (379 atoms): 379 to 850 s each on 16 vCPUs (AMD EPYC, Intel Xeon)."]}